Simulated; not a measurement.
{"formula": "Ti3TaRh", "space_group": "C2/m", "property": "plasma frequency and Fermi velocity", "method": {"name": "r²SCAN", "program": "The DFT code and BoltzTraP2 26.3.1", "known_error": "In our tests on 28 metals, its plasma frequencies missed the measured ones by 13% in the median and were mostly too high, most of all in the magnets Fe and FeSn, at 1.7 and 2.6 times the measured."}, "notes": ["BoltzTraP2 interpolated the bands from 946 irreducible k-points. The sums over the Fermi surface are at 300 K, without spin–orbit coupling. The plasma frequency is Drude's, unscreened. All electrons are taken to have one mean free path λ, which isn't calculated. Correlations that make electrons heavier are left out."], "structure": {"cell": {"a": 16.082, "b": 3.08, "c": 6.687, "beta": 102.41}, "sites": [["Ti", "4i", 0.001, 0, 0.2367], ["Ti", "4i", 0.1927, 0, 0.8695], ["Ti", "4i", 0.2008, 0, 0.3359], ["Ta", "4i", 0.3991, 0, 0.4499], ["Rh", "4i", 0.4013, 0, 0.947]], "relaxed_in": "r²SCAN", "starting_structure": "a calculated one from the Alexandria database"}, "values": {"plasma_frequency_eV": 3.58, "rms_fermi_velocity_1e5_m_per_s": 2.76, "resistivity_times_mean_free_path_1e-16_ohm_m2": 11.3, "lowest_plasma_frequency_eV": 2.38, "highest_plasma_frequency_eV": 5.07, "resistivity_times_mean_free_path_along_best_axis_1e-16_ohm_m2": 5.88, "resistivity_times_mean_free_path_along_worst_axis_1e-16_ohm_m2": 24.2}, "ground_state": {"method": "r²SCAN", "program": "dft", "energy_above_hull_meV_per_atom": 51, "magnetic_order": "none"}, "notes_on_the_results": {"notes": ["The plasma frequency is 5.07 eV along b, 2.66 at 14° from [101] and 2.38 at 26° from c, with a root mean square of 3.58. On their own k-mesh, these sums have 1.04 states per eV and atom at the Fermi level.", "The resistivity times λ is 5.88 × 10⁻¹⁶ Ω m² along b, 18.4 at 20° from the normal to the bc plane and 24.2 at 20° from c, with a harmonic mean of 11.3."]}, "run_times": {"this_property": ["r²SCAN single point with band energies, 5 runs (10 atoms, 360 k-points): from 16 s (bands at 396 k-points) to 24 s (bands at 946 k-points) on 16 vCPUs (AMD EPYC), summing to 94 s.", "BoltzTraP2, band interpolation and Boltzmann transport, 3 runs (10 atoms, 10 bands): from 4 s (128 irreducible k-points) to 9 s (946 irreducible k-points) on 4 vCPUs (AMD EPYC), summing to 17 s.", "Together these used 26 vCPU-minutes."]}}